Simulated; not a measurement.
{"formula": "Ni20AlB14", "space_group": "Fm-3m", "property": "vacancy", "of": {"defect": "Ni vacancy", "site": ["Ni", "48h", 0, 0.1672, 0.1672], "charge": 0}, "method": {"name": "r²SCAN supercell, relaxed in a fixed cell", "program": "dft", "known_error": "In 25 pure metals the vacancy's energy was 0.3 eV from the measured one on average and up to 1.1 eV off; no alloy or metallic compound was checked, and of magnetic compounds only two oxides, whose O vacancies were 0.3 and 0.9 eV too high."}, "notes": ["It is in a supercell of 140 atoms that repeats every 10.6 Å.", "In the compound the chemical potential of Ni is at most its element's, and wherever it is lower, the vacancy costs less by as much.", "An element's sites are numbered in the order in which the structure lists them."], "structure": {"cell": {"a": 10.579}, "sites": [["Ni", "32f", 0.3784, 0.3784, 0.3784], ["Ni", "48h", 0, 0.1672, 0.1672], ["Al", "4a", 0, 0, 0], ["B", "24e", 0.2765, 0, 0], ["B", "32f", 0.1895, 0.1895, 0.1895]], "relaxed_in": "r²SCAN", "starting_structure": "a calculated one from the Materials Project"}, "values": {"formation_energy_with_its_atom_put_in_its_element_eV": 1.18, "the_same_with_no_atom_moved_eV": 1.54, "element_as": "ferromagnetic fcc Ni (space group Fm-3m)", "change_of_net_moment_muB": 0.0}, "ground_state": {"method": "r²SCAN", "program": "dft", "energy_above_hull_meV_per_atom": 32, "magnetic_order": "none"}, "notes_on_the_results": {"notes": ["Of the sites that DFT relaxed, the cheapest is Ni2.", "Relaxing moves the nearest atoms: 4 B by between 0.35 Å inwards and 0.01 Å outwards. The distances that shorten by 0.4 Å or more, to under 3.6 Å, are 2 B–Ni from 2.94 to 2.39 Å and 1 B–B from 4.01 to 3.24 Å.", "A learned potential (PET-OMat) gave DFT its first guesses, and found no other low minimum by pushing the atoms around this vacancy. From the undistorted crystal, DFT reached the same energy. Also relaxed: Ni1, 0.84 eV higher (its largest move is B's 0.06 Å). That comparison is only on the relaxation's coarser k-points."]}, "run_times": {"this_property": ["Choice of a supercell: 1 s on 16 vCPUs (AMD EPYC).", "The learned potential PET-OMat, relaxations of a supercell with a vacancy (139 atoms, 2 defect positions): 37 s on 16 vCPUs (AMD EPYC).", "r²SCAN relaxation in a fixed cell, 4 runs (3×3×3 k-mesh): from 78 s (139 atoms, 4 steps) to 1.7 min (140 atoms, 6 steps) on 16 vCPUs (AMD EPYC), summing to 6.1 min.", "r²SCAN single point, 7 runs (139 atoms): from 2.1 min (3×3×3 k-mesh, spin-polarised) to 9.1 min (128 k-points) on 16 vCPUs, summing to 30 min.", "r²SCAN single point, 4 runs: from 11 s (35 atoms, 108 k-points) to 9.4 min (139 atoms, 3×3×3 k-mesh) on 4 vCPUs (Intel Xeon), summing to 13 min.", "Together these used 11 vCPU-hours.", "Its runs, timed or not, include those on the perfect crystal, but not any shared ones behind its element's energy."]}}